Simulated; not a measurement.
{"formula": "HfPtSn", "space_group": "F-43m", "property": "spin–orbit splittings at the band edges", "method": {"name": "r²SCAN with spin–orbit coupling", "program": "dft", "known_error": "In our tests on 11 semiconductors with no atom heavier than tellurium, r²SCAN's split-off energies were typically 5% under the measured ones (in Carrier and Wei, arXiv:cond-mat/0403409), while its gaps are usually too narrow, and its spin splittings have had only one test against measurement (Sakano et al., arXiv:1205.3005)."}, "notes": ["The bands, and so the gap, were made self-consistent with spin–orbit coupling, with no atom moved.", "Coordinates of k are in the reciprocal axes of the conventional cell.", "The remaining notes are on the crystal's structure and ground state.", "In an intermetallic compound, boride, carbide or silicide of a transition metal, the gap in r²SCAN can be too wide as well as too narrow.", "With spin–orbit coupling a gap in r²SCAN is usually too narrow, so it needn't be nearer the real one than the gap without."], "structure": {"cell": {"a": 6.344}, "sites": [["Hf", "4a", 0, 0, 0], ["Pt", "4c", 0.25, 0.25, 0.25], ["Sn", "4b", 0.5, 0.5, 0.5]], "relaxed_in": "r²SCAN", "starting_structure": "a calculated one from the Open Quantum Materials Database"}, "values": {"r²SCAN_gap_without_the_coupling_eV": 1.05, "r²SCAN_gap_with_the_coupling_eV": 0.94, "valence_top_at": "near k = (0.03, 0.03, 0.03)", "conduction_bottom_at": "near k = (0.99, 0.01, 0.01)", "valence_split_off_energy_eV": 0.53, "valence_spin_splitting_meV": 22, "conduction_spin_splitting_meV": 8, "conduction_spin_splitting_coefficient_α_eV_Å": 0.22}, "ground_state": {"method": "r²SCAN", "program": "dft", "energy_above_hull_meV_per_atom": 0, "magnetic_order": "none"}, "notes_on_the_results": {"notes": ["Without the coupling, the valence edge at Γ is a threefold level. With it, the edge there is fourfold, counting spins, and a twofold level lies 527 meV lower, which is the split-off energy.", "Without the coupling, the conduction edge isn't a threefold level that lies clear of the other bands, so it gets no split-off energy.", "Spins at the valence edge: the band's two branches lie 22 meV apart. The edge lies 0.048 Å⁻¹ from Γ, where time reversal makes them meet, and 5.9 meV higher than the band there. At Γ the level is fourfold, or nearly, so no one linear coefficient describes it. In the directions that were tried, a step of 0.004 Å⁻¹ parts the two levels nearest the gap as an α of up to 0.11 eV Å would, which doesn't count.", "Spins at the conduction edge: the band's two branches lie 8.5 meV apart. The edge lies 0.024 Å⁻¹ from X, where time reversal makes them meet, and 1.4 meV lower than the band there. Near X they part by 2αk, with a linear coefficient α of 0.22 eV Å across [1 0 0] and next to nothing along it. The spins turn the opposite way to k as k goes round the point, in Dresselhaus's pattern. Their component along any one axis makes up at most 50% of their squared length, with each direction of k weighted by its splitting squared. By the same measure, Rashba's pattern makes up 0%. The points that are equivalent to it, or nearly, have other axes, and over them all the share is 33%."]}, "run_times": {"this_property": ["r²SCAN+SOC single point with band energies (3 atoms, 5×5×5 k-mesh, with a search for the band edges over many further k-points): 14 s on 4 vCPUs (AMD EPYC)."]}}